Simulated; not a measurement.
{"formula": "HfMo2O8", "space_group": "C2/c", "property": "point defect", "of": {"defect": "Nb on Mo's site"}, "method": {"name": "DD-RSH-CAM supercell at one k-point, with the atoms held where r²SCAN left them after a search in PBEsol, and corrected for its size", "program": "VASP 6.6.1, with our DFT code for the band gap and the permittivities, and pydefect 0.10.1 for the correction", "known_error": "Four deep acceptors' levels were 0.4 to 1.2 eV deeper than measured."}, "notes": ["Charges from +3 to −1 were calculated, in a supercell of 88 atoms whose images lie 10.8 Å apart. There, at one mean-value k-point, away from Γ, VASP relaxed 18 defect structures with PBEsol, and then, with r²SCAN, the best at each charge that the defect held. A relaxation stops, often at its first step in the second functional, once it is predicted to gain under 4 meV more in the first or 8 meV in the second, and that gain is counted. One that runs out of steps may have up to 50 meV left. The size correction (after Kumagai and Oba) uses a static permittivity of 10.8 to 15.3 by axis.", "Where Nb has a partly filled d or f shell, its levels are less sure, since its structures and spins are r²SCAN's, and a hybrid too can misplace such a shell.", "This Nb has no valence electron left to give once the defect's charge is −1, so at +1 the further holes are on the host's atoms, some of which may have formed a new bond. Only the nearest neighbours are listed, so longer bonds may be left out.", "The remaining notes are on the crystal's structure and ground state.", "In a wide-gap oxide of Ti, V, Nb, Ta, Mo or W, the gap in r²SCAN is typically 0 to 15% below the measured edge of absorption, by our tests."], "caution": "Some of these results are doubtful; see the notes after them.", "values": {"host_band_gap_eV": 5.55, "stable_charges": [2, 1, -1], "transition_levels": [{"charges": "+2/+1", "above_valence_band_eV": 1.98, "below_conduction_band_eV": 3.57}, {"charges": "+1/-1", "above_valence_band_eV": 2.36, "below_conduction_band_eV": 3.19}]}, "structure": {"cell": {"a": 11.453, "b": 7.882, "c": 7.444, "beta": 122.28}, "sites": [["Hf", "4e", 0, 0.0192, 0.25], ["Mo", "8f", 0.2179, 0.278, 0.7577], ["O", "8f", 0.0931, 0.1127, 0.58], ["O", "8f", 0.1333, 0.4629, 0.6639], ["O", "8f", 0.1451, 0.2034, 0.2873], ["O", "8f", 0.1534, 0.1644, 0.9381]], "relaxed_in": "r²SCAN", "starting_structure": "a calculated one from the Materials Project"}, "ground_state": {"method": "r²SCAN", "program": "our DFT code", "energy_above_hull_meV_per_atom": 0, "magnetic_order": "none"}, "notes_on_the_results": {"notes": ["VASP then ran DD-RSH-CAM on six of the defect's structures and on the perfect cell, with the atoms held. Those are the states that were stable in r²SCAN or might become so, and the hybrid hasn't tested any other charge. The valence-band top is the perfect cell's highest level, moved by r²SCAN's step from its k-point to the true top, and the gap of 5.6 eV is DD-RSH-CAM's by our DFT code. These values leave out spin–orbit coupling, which hardly changes the ground state's gap. DD-RSH-CAM's share of exact exchange falls from 100% at short range to 22% at long range, which is the inverse of the crystal's electronic permittivity, and is half way between at 0.3 Å. Where a band edge is made of d levels whose shell isn't full, DD-RSH-CAM's gap can be far too wide: by 1 to 3 eV in the monoxides from MnO to NiO (Liu et al., 2020, J. Phys.: Condens. Matter 32, 015502). In our tests it is 0.7 eV too wide in TiO₂, whose shell is empty, and in LiCoO₂, whose cobalt has no moment, it is 6.5 eV where HSE06 gives 4.2.", "As the Fermi level rises through the gap, the defect's charge goes from +2 to +1, then −1. (+2/+1) lies 1.98 eV above the valence-band top and 3.57 eV below the conduction-band bottom. (+1/−1) lies 2.36 eV above the valence-band top and 3.19 eV below the conduction-band bottom. It takes more than one electron at once (negative U), and there the charge 0 lies 0.17 eV higher.", "Counting from the valence-band top, the study from r²SCAN's energies, in HSE06's gap of 4.4 eV, has (+2/+1) at 1.07 eV; (+1/−1) at 1.43 eV. That puts (+2/+1) 3.31 eV and (+1/−1) 2.94 eV below HSE06's conduction-band bottom.", "At a charge of −1, it has 5 O at 1.78 to 2.16 Å, where Mo had 5 O at 1.68 to 2.05 Å. At a charge of +1, it has 6 O at 1.89 to 2.04 Å, where Mo had 5 O at 1.68 to 2.05 Å, and lies 0.7 Å off the site, and one O atom has moved 1.4 Å off its site. At a charge of +2, with one unpaired electron and 88% of the atoms' spin on two O, it has 6 O at 1.86 to 2.11 Å, where Mo had 5 O at 1.68 to 2.05 Å, and lies 0.9 Å off the site, and one O atom has moved 1.5 Å off its site.", "At a charge of 0, DD-RSH-CAM leaves a force of 2.7 eV/Å, net of any in the perfect cell, on an atom of a localised state that misses being stable by 0.17 eV, so that state might gain up to some tenths of an eV by relaxing.", "Another form of this crystal is 3 meV per atom lower, so this one may be unstable to a distortion that this supercell can't hold."]}, "run_times": {"this_property": ["Our DFT code, r²SCAN DFPT permittivity and Born charges with their ground state (22 atoms, 36 k-points, further k-points of its own for the field's response): 4 s on one H100 GPU.", "Our DFT code, RPA@r²SCAN dielectric matrix at one q-point with its ground state (22 atoms, 2 k-points, 1,185 empty bands, 150 eV screening cutoff): 27 s on 16 vCPUs (AMD EPYC).", "Our DFT code, DD-RSH-CAM single point (22 atoms, 3×3×3 k-mesh): 70 s on 16 vCPUs (AMD EPYC).", "Our DFT code, DD-RSH-CAM's screened stand-in single point with band energies (22 atoms, 3×3×3 k-mesh, bands at 3 k-points): 1.7 min on 16 vCPUs (AMD EPYC).", "Our DFT code, r²SCAN single point (22 atoms, 36 k-points): 14 s on 4 vCPUs (AMD EPYC).", "Our DFT code, HSE06 single point with band energies (22 atoms, 3×3×3 k-mesh, bands at 3 k-points): 88 s on 16 vCPUs (AMD EPYC).", "Our DFT code, r²SCAN single point with band energies (22 atoms, 75 k-points, bands at 4 k-points): 17 s on 4 vCPUs (AMD EPYC).", "Our DFT code, r²SCAN DFPT Γ-point phonons, permittivity and Born charges with their ground state (22 atoms, 36 k-points, further k-points of its own for the field's response): 57 s on 16 vCPUs (AMD EPYC).", "pydefect, finite-size charge corrections, 32 runs: 2 to 8 s each on 4 vCPUs, summing to 1.8 min.", "Its runs, timed or not, include those on the perfect crystal, and the semilocal search for the defect's structures."]}}